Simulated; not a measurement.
{"formula": "K2Pt", "space_group": "Fm-3m", "property": "Seebeck coefficient against doping and temperature", "of": {"carriers": "holes"}, "method": {"name": "Boltzmann equation at a constant relaxation time, on r²SCAN's bands with spin–orbit coupling", "program": "The DFT code and BoltzTraP2 26.3.1", "known_error": "In our only tests with gaps over 1 eV in r²SCAN, on three oxides and TiCoSb, whose gaps reach 2.2 eV, it fell short of all 14 measured coefficients, typically by a third."}, "notes": ["BoltzTraP2 interpolated the bands from 68 k-points that symmetry leaves distinct, and misses further points near the edges by about 1 meV.", "In an intermetallic compound of a transition metal, HSE06 can make the gap far too wide.", "Each mass is that of one parabolic band with as many holes and the same conductivity or Seebeck coefficient. Those are of the holes alone, and count the undoped crystal's own among them.", "While one sign of carrier conducts, the coefficient depends on how the relaxation time changes with energy, and not on its length. The second set of values has scattering in proportion to the density of states, which in doped crystals missed measurements by more, nearly always falling short, and sometimes had the wrong sign.", "Doping only moves the Fermi level in the static crystal's bands, which is crude at 10²¹ per cm³. Phonon drag and polarons are left out, and whether the crystal can be so doped or so heated isn't calculated.", "The remaining notes are on the crystal's structure and ground state.", "In an intermetallic compound, boride, carbide or silicide of a transition metal, the gap in r²SCAN can be too wide as well as too narrow.", "With spin–orbit coupling a gap in r²SCAN is usually too narrow, so it needn't be nearer the real one than the gap without."], "caution": "Some of these results are doubtful; see the notes after them.", "values": {"net_doping_per_cm3": [1e+18, 1e+19, 1e+20, 1e+21], "seebeck_coefficient_microvolt_per_K": {"300 K": [831, 632, 434, 238], "600 K": [857, 699, 501, 302], "900 K": [-662, -168, 504, 326]}, "seebeck_coefficient_with_scattering_by_density_of_states_microvolt_per_K": {"300 K": [766, 568, 370, 176], "600 K": [-143, 646, 465, 268], "900 K": [-633, -756, -18, 300]}, "conductivity_over_relaxation_time_1e18_per_ohm_m_s": {"300 K": [0.0016, 0.016, 0.16, 1.5], "600 K": [0.00077, 0.0075, 0.075, 0.72], "900 K": [0.038, 0.012, 0.05, 0.48]}, "undoped_seebeck_coefficient_microvolt_per_K": {"900 K": -647}, "undoped_seebeck_coefficient_with_scattering_by_density_of_states_microvolt_per_K": {"900 K": -599}, "undoped_conductivity_over_relaxation_time_1e18_per_ohm_m_s": {"900 K": 0.057}, "undoped_carriers_of_each_sign_per_cm3": {"900 K": 1.2e+18}, "fermi_level_below_the_valence_band_top_eV": {"300 K": [-0.2, -0.14, -0.08, -0.02], "600 K": [-0.46, -0.35, -0.23, -0.11], "900 K": [-0.69, -0.56, -0.38, -0.2]}, "conductivity_mass_in_electron_masses": {"300 K": [17, 17, 17, 19], "600 K": [37, 37, 38, 39], "900 K": [57, 57, 57, 58]}, "seebeck_mass_in_electron_masses": {"300 K": [14, 14, 14, 13], "600 K": [11, 11, 11, 11], "900 K": [9.2, 9.2, 9.2, 9.0]}, "highest_power_factor_over_relaxation_time_1e10_W_per_m_K2_s": {"300 K": 8.5, "600 K": 6.6, "900 K": 5.1}, "doping_at_that_power_factor_per_cm3": {"300 K": 1e+21, "600 K": 1e+21, "900 K": 1e+21}, "seebeck_coefficient_at_that_power_factor_microvolt_per_K": {"300 K": 238, "600 K": 302, "900 K": 326}, "gap_of_these_bands_eV": 1.13}, "structure": {"cell": {"a": 7.547}, "sites": [["K", "8c", 0.25, 0.25, 0.25], ["Pt", "4a", 0, 0, 0]], "relaxed_in": "r²SCAN", "starting_structure": "a calculated one from the Materials Project"}, "ground_state": {"method": "r²SCAN", "program": "dft", "energy_above_hull_meV_per_atom": 139, "magnetic_order": "none"}, "notes_on_the_results": {"notes": ["The undoped crystal's own electrons and holes change the coefficient by 10 μV/K or more up to 10¹⁸ per cm³ at 600 K and up to 10²⁰ at 900 K, and the second set's often at heavier doping and lower temperature too. Those values, of which some even have their sign reversed, hang on the gap, and on giving electrons and holes the same relaxation time. HSE06 gives these bands a gap of 1.79 eV.", "The holes are so heavy that they may hop rather than move in bands, which the calculation assumes.", "The bands have a gap of 1.13 eV, against a gap of 1.57 eV without spin–orbit coupling.", "Within 0.3 eV of their top, the valence bands have maxima at X (3 valleys), at L (4 valleys, 0.09 eV lower) and at Γ (one valley, 0.13 eV lower). Valleys with a barrier of under 15 meV between them count as one.", "The undoped values hang on the gap, and the coefficient above all on the assumption that electrons and holes have the same relaxation time. At 300 and 600 K the gap is too wide for the sums to give them.", "The highest power factor is sought among the dopings of 10¹⁷ to 10²¹ per cm³ that give the coefficient the carriers' own sign, and leave the Fermi level within 0.5 eV of the gap. At 300, 600 and 900 K it is still rising at one of those limits.", "The remaining notes are on the crystal's structure and ground state.", "An estimate puts this formula's other structure higher. It rests on a stored DFT result in the DFT code's r²SCAN+rVV10, shifted by a fit to the scale of the DFT code's r²SCAN. Only the shift depends on a structure that a learned potential relaxed."]}, "run_times": {"this_property": ["r²SCAN+SOC single point with band energies, 3 runs (3 atoms, 5×5×5 k-mesh): from 11 s (bands at 20 k-points) to 18 s (bands at 58 k-points) on 4 vCPUs (Intel Xeon), summing to 41 s.", "BoltzTraP2, band interpolation and Boltzmann transport (3 atoms, 5 bands, 68 irreducible k-points): 7 s on 4 vCPUs (AMD EPYC).", "BoltzTraP2, band interpolation and search for valleys (3 atoms, 5 bands, 68 irreducible k-points): 3 s on 4 vCPUs (AMD EPYC).", "Together these used 3.4 vCPU-minutes."]}}